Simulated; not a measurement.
{"formula": "Gd3Ru2Ge3", "space_group": "Cmcm", "property": "orbital make-up of the electronic states", "method": {"name": "r²SCAN, with Löwdin's projections of the states", "program": "our DFT code", "known_error": "In our tests on 61 crystals, our DFT code and VASP agreed within 0.05 eV on a centre and 1 point on a share nine times in ten, but another choice of orbitals often changes a share by 10 to 60% of itself, and typically moves a centre by 0.1 eV, or by 0.3 for an early metal's d and 0.7 for a metal's p."}, "notes": ["Our DFT code projects the states on free atoms' orbitals, made orthogonal by Löwdin's method, and our own script averages over energy, so counts and shares are approximate.", "A shell's centre is the mean energy of the middle 80% of its filled states, over all its element's atoms, and its marks are the means around their 10% and 90% points. Its count includes its share of the bonds, so a formally empty shell has one too.", "r²SCAN puts Gd's filled 4f states about 3 eV too high, and its empty ones too low.", "Energies are from the Fermi level, and states are counted down to −12 eV, or −17 for Gd 5d, Ge 4s and Ge 4p. A shell may have gaps between its marks, so its centre is a mean and needn't be a level. Weight in a distant band can pull a mark far out, and the centre too.", "Densities of states are of both spins, and are converged to about 5%, except beside narrow peaks and in dips. Those at the Fermi level are averaged over about 0.1 eV, so beside a steep edge they take in its tail.", "The rest of the states lies in shells that aren't named, such as most elements' outer s, or in no orbital, as between the atoms. Most metals' empty p shells aren't projected on, so their neighbours' counts and shares take in part of that weight.", "The d shell of Gd is wide enough to take in part of the neighbours' states, so its weight in the filled states and at the Fermi level can be too high.", "These states are calculated without spin–orbit coupling, which would split Gd 4f.", "The remaining notes are on the crystal's structure and ground state.", "r²SCAN can choose the wrong magnetic order in a metal."], "caution": "The crystal's structure or ground state is in some doubt; see the notes after the results.", "structure": {"cell": {"a": 4.257, "b": 10.973, "c": 14.056}, "sites": [["Gd", "4c", 0, 0.1414, 0.25], ["Gd", "8f", 0, 0.4205, 0.1136], ["Ru", "8f", 0, 0.2848, 0.5811], ["Ge", "4c", 0, 0.8294, 0.25], ["Ge", "8f", 0, 0.1193, 0.0404]], "relaxed_in": "r²SCAN", "starting_structure": "a calculated one from the Open Quantum Materials Database"}, "values": {"filled_shells": {"Gd 5d": {"electrons_per_atom": 2.1, "centre_eV": -2.23, "lower_mark_eV": -7.1, "upper_mark_eV": -0.4}, "Gd 4f": {"electrons_per_atom": 7.0, "centre_eV": -5.13, "lower_mark_eV": -5.2, "upper_mark_eV": -5.1}, "Ru 4d": {"electrons_per_atom": 7.4, "centre_eV": -2.15, "lower_mark_eV": -4.2, "upper_mark_eV": -0.7}, "Ge 4s": {"electrons_per_atom": 1.3, "centre_eV": -8.83, "lower_mark_eV": -10.0, "upper_mark_eV": -5.7}, "Ge 4p": {"electrons_per_atom": 2.8, "centre_eV": -2.83, "lower_mark_eV": -4.6, "upper_mark_eV": -0.8}}, "states_at_the_fermi_level_per_eV_per_atom": 0.44, "mean_states_per_eV_per_atom_in_ranges_from_the_fermi_level": {"−1.5 to 0 eV": 0.87, "−0.3 to 0 eV": 0.52, "0 to 0.3 eV": 0.38, "0 to 1.5 eV": 0.6}, "shares_at_the_fermi_level_percent": {"Gd 5d": 38, "Ru 4d": 33, "Ge 4p": 17, "Gd 4f": 2, "Ge 4s": 2, "the rest": 7}, "states_at_the_fermi_level_per_eV_per_atom_of_its_element": {"Gd 5d": 0.45, "Gd 4f": 0.028, "Ru 4d": 0.58, "Ge 4s": 0.022, "Ge 4p": 0.2}}, "ground_state": {"method": "r²SCAN", "program": "our DFT code", "energy_above_hull_meV_per_atom": 14, "magnetic_order": "antiferromagnetic", "kind_of_order_is_decided_in_this_method": false}, "notes_on_the_results": {"notes": ["Within 1.5 eV of the Fermi level the density of states, per eV and atom and averaged over about 0.1 eV, is highest (1.28) at −1.25 eV. Within 1.5 eV of the Fermi level it is lowest (0.38) at +0.15 eV.", "The remaining notes are on the crystal's structure and ground state.", "The magnetic order is undecided, since the lowest states are too close to rank with confidence."]}, "run_times": {"this_property": ["Our DFT code, r²SCAN single point with density of states, with its SCF unconverged (32 atoms, 96 k-points, 480-point k-mesh for the density of states, spin-polarised): 13 min on 16 vCPUs (AMD EPYC).", "Our DFT code, r²SCAN single point with density of states (32 atoms, 96 k-points, 480-point k-mesh for the density of states, spin-polarised): 31 min on 32 vCPUs (Intel Xeon).", "Together these used 20 vCPU-hours."]}}